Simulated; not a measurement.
{"property": "how strain changes a point defect's energies", "host": "bcc Nb", "formula": "Nb", "defect": "Cd on a site of Nb", "symbol": "Cd_Nb", "method": "Plane-wave PAW DFT, in a supercell of 128 sites with 6×6×6 k-points, Methfessel–Paxton smearing of 0.2 eV and the defect's own symmetry, at 0 K and without vibrations, dispersion or spin–orbit coupling. It started on that site and was rattled and relaxed, and no other site was searched. PBEsol relaxed the atoms to 0.005 eV/Å without strain, and to 0.01 at each strain of the series. r²SCAN and RPBE each moved the atoms again, without strain. Each method has its own lattice and elastic constants, and its cutoff's middle is 390 eV in PBEsol, 450 eV in r²SCAN and 390 eV in RPBE. Each relaxed cell was searched for lower electronic states of that symmetry. A strained one starts from the unstrained structure and magnetic order, so another form may come lower under strain. Dipoles come from the stress less the perfect supercell's, averaged over the defect's own symmetry.", "known_error": "On about 4×4×4 k-points the main method (PBEsol, or RPBE in Fe, Co and Ni) missed 63 measured volumes of solutes and vacancies in elemental metals by just over 25% of their mean size on average, with every clear sign right, which narrowly fails a mark that was set beforehand. It was worst in iron and for both vacancies that were checked, whose contractions came out about twice the measured ones. No compound was checked. The series' departures from straight lines depend on the k-mesh, and are unsure.", "definitions": "Strain and stress are positive in tension. The conventional cell's a lies along x and its b in the plane of x and y, and tensors are listed as xx, yy, zz, yz, xz and xy. The elastic dipole is minus the formation energy's slope in the strain, with the atoms' chemical potentials fixed. The relaxation volume is that energy's slope in the pressure, where 1 Å³ is 6.24 meV/GPa. It's the crystal's change of volume at a fixed number of sites. An atom's listed neighbours are only its nearest, and may leave out bonds that are over about a tenth longer. Under biaxial strain the crystal is a film on the named plane with a free face, and under uniaxial stress a bar along the named direction with free sides, both by linear elasticity.", "notes": ["PBEsol's C44 for niobium is about half the measured one."], "host_crystal": {"space_group": "Im-3m", "a_b_c_Å": {"PBEsol": [3.271, 3.271, 3.271], "r²SCAN": [3.303, 3.303, 3.303], "RPBE": [3.329, 3.329, 3.329]}, "volume_per_atom_Å3": {"PBEsol": 17.51, "r²SCAN": 18.02, "RPBE": 18.45}, "bulk_modulus_GPa": {"PBEsol": 182, "r²SCAN": 175, "RPBE": 163}, "elastic_constants_in_PBEsol_GPa": {"C11": 265, "C12": 141, "C44": 15}}, "structure_in_PBEsol": {"point_group_within_0.04_Å": "m-3m", "in_words": "One Cd has 8 Nb at 2.92 Å and 6 Nb at 3.25 Å, and lies on a site of Nb, which in the perfect crystal has 8 neighbours at a mean 2.83 Å.", "nearest_atoms_Å": ["Cd 0.00 0.00 0.00", "Nb 1.68 1.68 -1.68", "Nb -1.68 -1.68 -1.68", "Nb -1.68 -1.68 1.68", "Nb -1.68 1.68 -1.68", "Nb 1.68 1.68 1.68", "Nb 1.68 -1.68 -1.68", "Nb 1.68 -1.68 1.68", "Nb -1.68 1.68 1.68", "Nb 3.25 0.00 0.00", "Nb -3.25 0.00 0.00", "Nb 0.00 3.25 0.00", "Nb 0.00 0.00 3.25", "Nb 0.00 -3.25 0.00", "Nb 0.00 0.00 -3.25"]}, "Bader_charges_and_volumes_in_PBEsol": "Cd -0.72 e and 19.6 Å³", "elastic_dipole_eV": {"PBEsol": [1.9, 1.9, 1.9, 0.0, 0.0, 0.0], "r²SCAN": [2.1, 2.1, 2.1, 0.0, 0.0, 0.0], "RPBE": [2.6, 2.6, 2.6, 0.0, 0.0, 0.0]}, "relaxation_volume_Å3": {"PBEsol": 1.7, "r²SCAN": 1.9, "RPBE": 2.6}, "slopes_of_the_formation_energy": {"meV_per_%_of_biaxial_strain": {"(1 1 0)": {"PBEsol": -9, "r²SCAN": -10, "RPBE": -14}}, "meV_per_%_of_strain_under_uniaxial_stress": {"[1 0 0]": {"PBEsol": -6, "r²SCAN": -6, "RPBE": -8}}}, "agreement_of_the_methods": "Each of the defect's volumes and slopes has 3 methods. Of the 2 that aren't close to zero, they agree on every sign, and their range is a median 33% of the largest size.", "series_in_PBEsol": {"hydrostatic_pressure": {"volume_change_%": [-1.5, 0.0, 1.5], "pressure_GPa": [2.82, 0.0, -2.65], "defect": {"change_in_formation_energy_meV": [27, 0, -30], "mean_distance_from_Cd_to_its_14_nearest_Nb_Å": [3.04, 3.06, 3.08]}}, "biaxial_strain_on_(1 1 0)": {"strain_%": [-2.0, -1.0, 0.0, 1.0, 2.0], "stress_GPa": [-2.98, -1.47, 0.0, 1.09, 1.8], "volume_change_per_unit_strain": 0.49, "defect": {"change_in_formation_energy_meV": [33, 10, 0, -8, 15], "mean_distance_from_Cd_to_its_14_nearest_Nb_Å": [3.045, 3.053, 3.06, 3.066, 3.07]}}, "uniaxial_stress_along_[1 0 0]": {"strain_%": [-1.0, 0.0, 1.0], "stress_GPa": [-1.64, 0.0, 1.69], "volume_change_per_unit_strain": 0.3, "defect": {"change_in_formation_energy_meV": [4, 0, -7], "mean_distance_from_Cd_to_its_14_nearest_Nb_Å": [3.056, 3.06, 3.064]}}}, "run_times": ["PBEsol relaxation, in the DFT code (128 atoms): 70 s on 32 vCPUs (AMD EPYC).", "PBEsol relaxation and search for lower states of the perfect supercell, in the DFT code (128 atoms): 96 s on 32 vCPUs (AMD EPYC).", "PBEsol relaxation and search for lower states, in the DFT code (128 atoms): 371 s on 32 vCPUs (AMD EPYC 9755).", "PBEsol relaxations and searches for lower states under strain of the perfect supercell, in the DFT code, 3 runs (128 atoms): 195 to 1,196 s each on 32 vCPUs (AMD EPYC).", "PBEsol relaxations and searches for lower states under strain, in the DFT code, 3 runs (128 atoms): 949 to 1,976 s each on 32 vCPUs (AMD EPYC, Intel Xeon).", "r²SCAN relaxation and search for lower states of the perfect supercell, in the DFT code (128 atoms): 121 s on 32 vCPUs (AMD EPYC).", "r²SCAN relaxation and search for lower states, in the DFT code (128 atoms): 880 s on 32 vCPUs (AMD EPYC).", "RPBE relaxation and search for lower states of the perfect supercell, in the DFT code (128 atoms): 129 s on 32 vCPUs (AMD EPYC).", "RPBE relaxation and search for lower states, in the DFT code (128 atoms): 284 s on 32 vCPUs (AMD EPYC)."]}